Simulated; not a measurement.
{"material": "amorphous SiO₂/largely crystalline HfO₂ with an oxide layer of 75% Ti and 25% Lu", "family": "dipole layers between amorphous silica and largely crystalline hafnia", "design": {"dopant": "Ti", "codopant": "Lu", "share": 25}, "added_cations_1e14_per_cm2": {"Lu": 1.81, "Ti": 5.44}, "method": "Learned potentials made this structure. NEP89 quenched the two films, and PET-MAD relaxed them, and then, with every mass set to 25 u, melted the middle of the stack at 5000 K, held it at 3200 K for 4.5 ps, cooled it to 1400 K in 9 ps and then to 100 K, and relaxed it. r²SCAN at 500 eV (PAW, Γ point, dipole correction) then relaxed it for up to 12 steps, towards 0.12 eV/Å. Atoms tagged 0 stayed where the potentials put them, and those tagged 2 moved as one body. The undoped stacks' and crystalline oxides' values were calculated beforehand in the DFT code, with the same PAW files. A threshold shift is the vacuum step of a blank, which is the same stack with a layer of HfO₂, less this stack's.", "check_against_measurements": "This method missed its check: for six elements, differences between mean shifts were 0.32 V off, where 0.25 was allowed and predicting no change gives 0.44. That supports a large change's direction, and not its size. The other quantities are unchecked. No measured shift was compared for Lu. Measured with Ti alone, in other stacks: about +0.25 V for 1 nm of its oxide (Maeng et al., Applied Physics Letters 96, 082905, 2010).", "limits": "There is no silicon channel, gate metal or fixed charge, and the layer was put at the interface by hand. The potentials have no explicit long-range electrostatics. PET-MAD's energies favour large dipoles more than r²SCAN's do, so it probably exaggerates differences between layers. The slab's free faces can set its gap. The melt's height is fixed by an assumed volume for each oxide, which the added thickness mostly repeats.", "note": "This is one small glass. Its step scatters from glass to glass by 0.6 to 1.2 V, depending on the layer, so only the mean of many is a prediction. A state's shares are as the DFT code divides it among the atoms, and another division would give other shares.", "zero_of_the_shifts": "The blank only adds HfO₂ to HfO₂, which should shift nothing, yet its vacuum step lies 0.26 ± 0.05 V from that of the stack with no layer, for an unknown cause. So the zero of these shifts is unsure by about that much, and those from the blank were mostly more negative than the measured ones. This layer's mean shift is negative from the blank and positive from the stack with no layer, so the calculation doesn't show which way it moves a threshold.", "threshold_shift_of_all_cells_V": {"mean": -0.099, "standard_error": 0.064, "cells": 126, "mean_from_the_stack_with_no_layer": 0.167}, "r2SCAN": {"vacuum_step_hafnia_less_silica_eV": -1.916, "slab_gap_eV": 2.881, "highest_filled_state_shares": {"O": 0.93, "Si": 0.0, "Hf": 0.04, "Ti": 0.0, "Lu": 0.03}, "lowest_empty_state_shares": {"O": 0.22, "Si": 0.0, "Hf": 0.02, "Ti": 0.75, "Lu": 0.01}, "threshold_shift_V": 0.055, "largest_force_left_eV_per_angstrom": 0.107, "dopants": {"Lu": {"effective_coordination_number": 5.18, "oxygen_bond_angstrom": 2.221, "share_of_its_oxygens_on_Si": 0.08, "share_of_its_oxygens_on_Hf": 0.75}, "Ti": {"effective_coordination_number": 4.15, "oxygen_bond_angstrom": 1.859, "share_of_its_oxygens_on_Si": 0.14, "share_of_its_oxygens_on_Hf": 0.73}}, "Si_O_Si_bridges": 47, "oxygens_on_one_Si": 3, "O_O_bonds": 0}, "structure_from_the_learned_potentials": {"cell_angstrom": [10.5, 10.5, 29.0], "elements": "O O O O Si O Si O O O O O Si O O Si Si Si O Si Si O O O Si O Si O O Si O O O Si O O O O O Si Si O O Si O O O O O Si Si O O O O O O Si Si O Si O O O Si Si O O Si O O Si O Hf Hf O O O O O O O O O O O O Hf O O Hf Hf O O O Hf Hf O O Hf O Hf Hf O Hf Hf Hf Hf O O Hf O Hf O O O O O O O O O O Hf O O O O Hf Hf Hf Hf O O O O Hf O Hf O O Hf O O O Ti O O Ti O Ti O O O Lu O O Ti O Ti Ti O O Lu O O O", "tags": "01001111001000010100011011110001001000001110110010001011111100011010110121211222221112211222122211121112112111222212111121112122211212222221211111111111111111111111111", "positions_angstrom": [[7.958, 3.794, 7.641], [6.107, 8.449, 10.026], [5.118, 6.359, 5.341], [9.864, 5.05, 6.09], [3.016, 9.401, 9.586], [0.734, 3.145, 9.841], [3.536, 4.179, 10.973], [6.154, 10.236, 11.834], [9.252, 0.925, 7.792], [0.346, 1.408, 5.659], [4.849, 3.511, 11.614], [6.62, 9.999, 7.655], [1.799, 3.466, 8.603], [5.679, 4.941, 7.43], [5.818, 0.955, 5.482], [0.421, 7.74, 11.928], [1.825, 1.175, 6.337], [6.014, 8.633, 11.65], [1.164, 7.209, 6.548], [4.845, 2.131, 6.033], [5.746, 4.946, 5.797], [6.444, 3.637, 9.678], [7.08, 2.339, 11.853], [1.703, 10.051, 6.342], [0.803, 3.076, 11.475], [4.618, 8.066, 12.371], [8.091, 6.429, 12.132], [7.16, 5.04, 11.766], [5.318, 7.782, 7.671], [0.31, 5.913, 7.122], [3.46, 8.271, 5.996], [2.238, 3.775, 11.839], [8.858, 8.914, 8.821], [5.643, 9.071, 8.604], [3.274, 7.978, 10.267], [2.117, 8.838, 8.421], [7.311, 4.863, 5.332], [4.976, 3.59, 5.281], [1.847, 2.175, 7.625], [2.095, 8.552, 6.823], [9.406, 7.462, 9.442], [0.519, 9.344, 12.247], [7.873, 0.58, 10.052], [9.296, 1.217, 6.163], [4.61, 5.488, 14.934], [3.206, 3.828, 9.402], [4.357, 10.012, 8.922], [9.771, 6.56, 8.147], [8.401, 6.722, 10.449], [6.4, 3.652, 8.114], [5.002, 7.804, 6.071], [8.697, 2.614, 5.587], [0.306, 7.654, 10.308], [8.28, 0.032, 5.613], [10.412, 0.14, 9.969], [6.292, 0.823, 14.267], [3.807, 5.736, 11.353], [9.062, 0.003, 9.107], [7.393, 0.772, 11.585], [9.717, 6.888, 12.576], [6.719, 10.214, 6.018], [3.318, 1.574, 5.759], [5.481, 2.404, 7.543], [10.144, 3.861, 12.323], [0.859, 0.096, 11.254], [8.514, 4.124, 6.144], [2.367, 10.419, 10.64], [6.064, 8.851, 5.393], [6.44, 3.702, 11.273], [7.139, 7.764, 12.391], [1.253, 4.799, 7.854], [3.416, 7.253, 11.646], [6.297, 2.462, 21.896], [4.099, 9.556, 19.422], [7.762, 2.46, 23.288], [4.966, 0.864, 20.12], [7.605, 3.118, 18.732], [1.044, 5.963, 21.899], [1.044, 9.467, 21.895], [1.046, 2.466, 21.905], [9.02, 9.476, 21.698], [3.808, 7.716, 23.654], [10.415, 3.634, 16.274], [6.827, 1.72, 16.628], [6.556, 7.243, 16.243], [6.614, 4.208, 23.718], [3.771, 9.477, 21.699], [4.946, 0.935, 15.728], [9.483, 1.714, 17.608], [3.806, 4.214, 23.665], [5.184, 7.711, 22.189], [7.766, 5.959, 23.287], [1.305, 9.608, 17.264], [1.369, 7.715, 23.707], [9.022, 2.463, 21.706], [5.178, 0.713, 22.188], [1.78, 2.58, 16.024], [0.834, 6.166, 18.432], [2.757, 4.162, 19.902], [10.428, 0.716, 22.19], [3.621, 10.071, 15.201], [4.506, 4.338, 16.789], [8.244, 9.246, 19.666], [6.619, 7.71, 23.714], [0.941, 9.519, 19.292], [6.267, 1.399, 18.585], [7.766, 9.464, 23.284], [9.246, 2.257, 19.614], [10.434, 0.678, 20.12], [7.798, 0.775, 19.818], [2.516, 5.963, 23.284], [6.293, 9.462, 21.899], [2.515, 2.464, 23.293], [9.054, 4.214, 23.662], [10.012, 4.153, 20.045], [1.362, 0.712, 23.717], [0.204, 5.8, 15.005], [3.848, 2.604, 15.665], [7.757, 7.204, 19.185], [2.405, 8.254, 19.629], [9.053, 0.712, 23.663], [4.635, 0.458, 17.648], [4.678, 5.805, 18.127], [9.502, 6.032, 19.408], [6.611, 0.713, 23.713], [0.743, 0.997, 15.533], [3.804, 0.716, 23.661], [1.366, 4.216, 23.719], [10.431, 7.715, 22.186], [3.216, 2.348, 19.462], [5.959, 7.454, 18.151], [10.43, 4.212, 22.193], [4.844, 2.997, 18.366], [9.021, 5.965, 21.702], [9.058, 7.716, 23.655], [3.774, 5.96, 21.702], [2.515, 9.467, 23.283], [3.771, 2.468, 21.707], [5.178, 4.209, 22.193], [4.953, 7.702, 20.056], [6.295, 5.958, 21.902], [8.28, 3.334, 16.795], [2.377, 4.753, 16.471], [9.105, 5.255, 17.53], [6.432, 9.439, 18.704], [10.141, 4.124, 14.176], [2.33, 7.484, 15.513], [6.576, 4.456, 16.25], [8.033, 1.063, 14.384], [1.953, 2.358, 17.932], [2.838, 8.92, 16.35], [10.147, 7.908, 20.102], [1.95, 7.142, 12.463], [7.874, 5.86, 13.891], [3.042, 6.19, 19.563], [1.37, 3.664, 14.228], [8.523, 0.482, 12.724], [6.486, 5.918, 15.047], [9.513, 9.553, 18.22], [10.102, 0.184, 16.684], [0.429, 5.358, 16.802], [8.652, 2.877, 14.715], [8.78, 10.348, 15.534], [2.461, 5.727, 14.432], [0.814, 1.53, 11.99], [4.122, 8.42, 17.61], [2.493, 0.321, 19.592]]}, "structure_after_r2SCAN": {"cell_angstrom": [10.5, 10.5, 29.0], "elements": "O O O O Si O Si O O O O O Si O O Si Si Si O Si Si O O O Si O Si O O Si O O O Si O O O O O Si Si O O Si O O O O O Si Si O O O O O O Si Si O Si O O O Si Si O O Si O O Si O Hf Hf O O O O O O O O O O O O Hf O O Hf Hf O O O Hf Hf O O Hf O Hf Hf O Hf Hf Hf Hf O O Hf O Hf O O O O O O O O O O Hf O O O O Hf Hf Hf Hf O O O O Hf O Hf O O Hf O O O Ti O O Ti O Ti O O O Lu O O Ti O Ti Ti O O Lu O O O", "tags": "01001111001000010100011011110001001000001110110010001011111100011010110121211222221112211222122211121112112111222212111121112122211212222221211111111111111111111111111", "positions_angstrom": [[7.958, 3.794, 7.641], [6.141, 8.476, 10.028], [5.118, 6.359, 5.341], [9.864, 5.05, 6.09], [3.021, 9.404, 9.575], [0.752, 3.146, 9.84], [3.607, 4.162, 10.93], [6.246, 10.222, 11.893], [9.252, 0.925, 7.792], [0.346, 1.408, 5.659], [4.914, 3.519, 11.61], [6.62, 9.999, 7.655], [1.799, 3.466, 8.603], [5.679, 4.941, 7.43], [5.818, 0.955, 5.482], [0.497, 7.747, 11.904], [1.825, 1.175, 6.337], [6.086, 8.627, 11.653], [1.164, 7.209, 6.548], [4.845, 2.131, 6.033], [5.746, 4.946, 5.797], [6.475, 3.649, 9.676], [7.144, 2.342, 11.849], [1.703, 10.051, 6.342], [0.882, 3.073, 11.465], [4.68, 8.045, 12.341], [8.18, 6.426, 12.13], [7.232, 5.035, 11.781], [5.318, 7.782, 7.671], [0.31, 5.913, 7.122], [3.46, 8.271, 5.996], [2.336, 3.714, 11.795], [8.858, 8.914, 8.821], [5.643, 9.071, 8.604], [3.325, 7.978, 10.227], [2.117, 8.838, 8.421], [7.311, 4.863, 5.332], [4.976, 3.59, 5.281], [1.847, 2.175, 7.625], [2.095, 8.552, 6.823], [9.437, 7.475, 9.437], [0.59, 9.342, 12.252], [7.883, 0.581, 10.039], [9.296, 1.217, 6.163], [4.855, 5.574, 14.956], [3.232, 3.83, 9.365], [4.357, 10.012, 8.922], [9.771, 6.56, 8.147], [8.454, 6.72, 10.454], [6.4, 3.652, 8.114], [5.002, 7.804, 6.071], [8.697, 2.614, 5.587], [0.348, 7.68, 10.286], [8.28, 0.032, 5.613], [10.43, 0.132, 9.971], [6.594, 0.873, 14.29], [3.856, 5.726, 11.306], [9.076, 0.003, 9.108], [7.456, 0.776, 11.585], [9.81, 6.884, 12.552], [6.719, 10.214, 6.018], [3.318, 1.574, 5.759], [5.481, 2.404, 7.543], [10.293, 3.92, 12.335], [0.884, 0.099, 11.252], [8.514, 4.124, 6.144], [2.388, 10.424, 10.631], [6.064, 8.851, 5.393], [6.504, 3.708, 11.271], [7.211, 7.754, 12.393], [1.253, 4.799, 7.854], [3.483, 7.248, 11.595], [6.558, 2.594, 21.897], [4.372, 9.671, 19.418], [8.023, 2.591, 23.29], [5.24, 0.985, 20.122], [7.888, 3.229, 18.726], [1.305, 6.094, 21.9], [1.306, 9.598, 21.897], [1.308, 2.597, 21.907], [9.281, 9.607, 21.699], [4.069, 7.848, 23.656], [10.689, 3.733, 16.278], [7.094, 1.831, 16.648], [6.83, 7.346, 16.236], [6.875, 4.339, 23.719], [4.032, 9.608, 21.7], [5.236, 1.048, 15.738], [9.752, 1.817, 17.599], [4.068, 4.346, 23.667], [5.445, 7.842, 22.19], [8.028, 6.091, 23.289], [1.595, 9.708, 17.27], [1.63, 7.846, 23.709], [9.284, 2.595, 21.708], [5.439, 0.844, 22.189], [2.063, 2.703, 16.021], [1.098, 6.295, 18.412], [3.055, 4.287, 19.863], [10.689, 0.847, 22.192], [3.906, 10.194, 15.219], [4.77, 4.445, 16.813], [8.528, 9.369, 19.663], [6.881, 7.842, 23.715], [1.221, 9.645, 19.292], [6.549, 1.511, 18.592], [8.028, 9.595, 23.286], [9.513, 2.375, 19.612], [10.702, 0.8, 20.122], [8.078, 0.889, 19.828], [2.778, 6.094, 23.286], [6.555, 9.593, 21.9], [2.776, 2.595, 23.294], [9.315, 4.346, 23.663], [10.276, 4.278, 20.049], [1.624, 0.844, 23.718], [0.46, 5.891, 14.99], [4.138, 2.712, 15.684], [8.042, 7.309, 19.164], [2.674, 8.376, 19.643], [9.315, 0.843, 23.664], [4.924, 0.565, 17.655], [4.97, 5.924, 18.128], [9.784, 6.151, 19.394], [6.872, 0.844, 23.715], [1.05, 1.104, 15.55], [4.066, 0.847, 23.663], [1.627, 4.348, 23.721], [10.693, 7.847, 22.187], [3.504, 2.458, 19.467], [6.253, 7.571, 18.142], [10.692, 4.343, 22.195], [5.13, 3.108, 18.383], [9.282, 6.097, 21.703], [9.32, 7.848, 23.656], [4.035, 6.092, 21.703], [2.777, 9.598, 23.284], [4.033, 2.599, 21.708], [5.44, 4.34, 22.194], [5.234, 7.824, 20.052], [6.556, 6.09, 21.904], [8.539, 3.418, 16.779], [2.634, 4.862, 16.464], [9.374, 5.347, 17.529], [6.72, 9.544, 18.691], [10.403, 4.204, 14.171], [2.626, 7.6, 15.466], [6.822, 4.539, 16.265], [8.334, 1.114, 14.313], [2.266, 2.458, 17.921], [3.115, 9.029, 16.34], [10.414, 8.037, 20.099], [2.025, 7.145, 12.418], [8.037, 5.881, 13.872], [3.334, 6.325, 19.555], [1.632, 3.755, 14.205], [8.684, 0.502, 12.629], [6.712, 5.996, 15.068], [9.79, 9.682, 18.214], [10.381, 0.288, 16.668], [0.681, 5.464, 16.792], [8.94, 2.925, 14.714], [9.092, 10.43, 15.485], [2.722, 5.82, 14.433], [0.847, 1.533, 11.988], [4.389, 8.528, 17.607], [2.771, 0.438, 19.592]]}, "run_times": ["melt and quench of 2 cells with the learned potential PET-MAD, 64 runs (167 atoms): 2,076 to 5,847 s each on 4 vCPUs (AMD EPYC, Intel Xeon).", "r²SCAN relaxation, 128 runs (167 atoms): 122 to 1,165 s each on 16 vCPUs (AMD EPYC, Intel Xeon).", "HSE06 single point, 4 runs (167 atoms): 754 to 1,381 s each on 16 vCPUs (Intel Xeon)."]}